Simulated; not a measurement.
{"formula": "BiCuPtS3", "space_group": "P2_12_12_1", "property": "point defect", "of": {"defect": "Bi on Pt's site"}, "method": {"name": "HSE06 supercell at one k-point, with the atoms held where r²SCAN left them after a search in PBEsol, and corrected for its size", "program": "VASP 6.6.1, with our DFT code for the band gap and the permittivities, and pydefect 0.10.1 for the correction", "known_error": "This sort of defect wasn't checked systematically, but donors' levels deeper than 0.1 eV were 0.3 eV from measured ones on average, and anion vacancies' 0.5 eV."}, "notes": ["Charges from +3 to −1 were calculated, in a supercell of 96 atoms whose images lie 12.6 Å apart. There, at one mean-value k-point, away from Γ, VASP relaxed 15 defect structures with PBEsol, and then, with r²SCAN, the best at each charge that the defect held. A relaxation stops, often at its first step in the second functional, once it is predicted to gain under 4 meV more in the first or 8 meV in the second, and that gain is counted. One that runs out of steps may have up to 50 meV left. The size correction (after Kumagai and Oba) uses a static permittivity of 26 to 30 by axis.", "This method has missed carriers that trap themselves on low-spin Co in its oxides, so it may miss one on Pt here, and a level near a band edge may in truth be deeper.", "Only the nearest neighbours are listed, so longer bonds may be left out.", "The remaining notes are on the crystal's structure and ground state.", "The ground state's band edges weren't searched for again with spin–orbit coupling, so its gap with that may be too wide. The ground state's two gaps alone don't show whether spin–orbit coupling has inverted the bands.", "r²SCAN puts Cu's and Ag's filled d levels too high, so such a compound's gap is typically 0.6 to 1.1 eV too narrow, and can close.", "With spin–orbit coupling a gap in r²SCAN is usually too narrow, unless the bands are inverted, so it needn't be nearer the real one than the gap without."], "caution": "Some of these results are doubtful; see the notes after them.", "structure": {"cell": {"a": 4.951, "b": 7.755, "c": 12.642}, "sites": [["Bi", "4a", 0.0901, 0.1191, 0.1307], ["Cu", "4a", 0.0226, 0.119, 0.4389], ["Pt", "4a", 0.0049, 0.6324, 0.7496], ["S", "4a", 0.2342, 0.6357, 0.9127], ["S", "4a", 0.2392, 0.1266, 0.9109], ["S", "4a", 0.2379, 0.3809, 0.704]], "relaxed_in": "r²SCAN", "starting_structure": "a calculated one from the Materials Project"}, "values": {"host_band_gap_eV": 1.28, "stable_charges": null, "transition_levels": [{"charges": "0/-1", "above_valence_band_eV": null, "below_conduction_band_eV": null}]}, "ground_state": {"method": "r²SCAN", "program": "our DFT code", "energy_above_hull_meV_per_atom": 0, "magnetic_order": "none"}, "notes_on_the_results": {"notes": ["VASP then ran HSE06 on three of the defect's structures and on the perfect cell, with the atoms held. Those are the states that were stable in r²SCAN or might become so, and the hybrid hasn't tested any other charge. The valence-band top is the perfect cell's highest level, moved by r²SCAN's step from its k-point to the true top, and the gap of 1.3 eV is HSE06's by our DFT code. These values leave out spin–orbit coupling, which narrows the ground state's gap by 0.21 eV.", "The study in r²SCAN has these doubts. A separate search, for the crystal's doping limits, found this defect lower, with a formation energy at the valence-band top of 0.64 eV at a charge of +1. So which charges are stable isn't settled, nor is any level or energy that this undercuts. By a count of its electrons it could be a donor, but no run at a positive charge gave a state that is counted. r²SCAN's valence band lies above HSE06's, and may cover a donor level. So any level near that band may be wrong, and a positive charge may be stable. The hybrid ran only on its structures, so a level beside a charge of +1, 0 and −1 isn't settled here either.", "A carrier is widely spread in the hybrid. In so small a cell its exchange with itself and the size correction then make its level too deep, so that isn't settled. In our tests such acceptors came out 0.15 to 0.35 eV deeper than measured.", "A charge of +1 isn't counted, since its last carriers may belong to the host, and stay near the defect only in so small a cell. But it may be a real state of the defect.", "As the Fermi level rises through the gap, the defect's charge seems to go from +1 to 0, then −1. (+1/0) isn't settled, and came out 0.59 eV above the valence-band top and 0.69 eV below the conduction-band bottom. (0/−1) isn't settled, and came out 0.60 eV above the valence-band top and 0.68 eV below the conduction-band bottom.", "Counting from the valence-band top, the study from r²SCAN's energies, in the same gap, has (0/−1) at 0.22 eV. Not all of that study's levels are settled.", "At a charge of +1, it has 4 S at 2.63 to 2.73 Å and 1 Bi at 3.15 Å, where Pt had 4 S at 2.35 Å and 1 Bi at 3.21 Å, and lies 0.4 Å off the site. At a charge of 0, with one unpaired electron and 40% of the atoms' spin on one Bi and one S, it has 4 S at 2.66 to 2.75 Å, where Pt had 4 S at 2.35 Å. At a charge of −1, it has 4 S at 2.69 to 2.77 Å and 2 Bi at 3.21 to 3.25 Å, where Pt had 4 S at 2.35 Å and 2 Bi at 3.16 to 3.21 Å.", "At a charge of 0 a carrier has a wide orbital, which in so small a cell gains up to 0.07 eV too much by exchange with itself, so it may be bound that much less."]}, "run_times": {"this_property": ["Our DFT code, r²SCAN single point (24 atoms, 24 k-points): 28 s on 4 vCPUs (AMD EPYC).", "Our DFT code, HSE06 single point with band energies (24 atoms, 54 k-points, bands at 7 k-points): 7.6 min on 32 vCPUs (AMD EPYC).", "Our DFT code, r²SCAN single point with band energies (24 atoms, 48 k-points, bands at 4 k-points): 53 s on 4 vCPUs (AMD EPYC).", "Our DFT code, r²SCAN DFPT Γ-point phonons, permittivity and Born charges with their ground state (24 atoms, 96 k-points, 288-point k-mesh for the density and further k-points of its own for the field's response): 14 min on 16 vCPUs (AMD EPYC).", "pydefect, finite-size charge corrections, 16 runs: 2 to 3 s each on 4 vCPUs, summing to 40 s.", "Its runs, timed or not, include those on the perfect crystal, and the semilocal search for the defect's structures."]}}